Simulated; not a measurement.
{"formula": "Cs2CdBr4", "space_group": "P2_1/c", "property": "infrared spectrum", "method": {"name": "r²SCAN+rVV10, from the harmonic vibrations at Γ and the Born charges, with the response to a field in r²SCAN", "program": "dft", "known_error": "In our tests of r²SCAN on 200 measured infrared and Raman lines of 41 crystals, half of the frequencies were within 1.6% and nine in ten within 7%, soft ones worst, but no intensity was compared with a measurement."}, "notes": ["By symmetry, the optical modes are 21Ag + 21Bg, seen in Raman spectra alone; and 20Au + 19Bu, seen in infrared spectra alone.", "Only a few kinds of bond are examined in naming a mode's motion, so it may also stretch others.", "The lines are at their harmonic, transverse frequencies, and a negative one is imaginary. Stability away from Γ wasn't calculated. Intensities are areas, averaged over directions and for a mole of the formula as it's written. A relative one has the largest as 100, and is null where symmetry forbids the line. Brackets give the direction of the field that is absorbed. Only the main shares of the kinetic energy are given.", "The remaining notes are on the crystal's structure and ground state.", "The gap of a halide in r²SCAN+rVV10 is typically 25 to 35% too narrow, by our tests."], "caution": "Some of these results are doubtful; see the notes after them.", "values": {"infrared_active_lines": 39, "strongest_line_cm-1": 181, "its_intensity_km_per_mol": 61.9, "total_intensity_km_per_mol": 376, "highest_polar_longitudinal_frequency_cm-1": 207, "lines": [{"frequency_cm-1": -5, "symmetry": "Bg", "relative_intensity": null, "raman_active": true, "kinetic_energy": "Br 54%, Cs 38%"}, {"frequency_cm-1": 10, "symmetry": "Au (∥ b)", "relative_intensity": 0, "raman_active": false, "kinetic_energy": "Cs 52%, Br 44%"}, {"frequency_cm-1": 17, "symmetry": "Ag", "relative_intensity": null, "raman_active": true, "kinetic_energy": "Br 52%, Cs 38%"}, {"frequency_cm-1": 17, "symmetry": "Bu (⊥ b)", "relative_intensity": 3, "raman_active": false, "kinetic_energy": "Br 51%, Cs 36%"}, {"frequency_cm-1": 25, "symmetry": "Bg", "relative_intensity": null, "raman_active": true, "kinetic_energy": "Cs 53%, Br 33%"}, {"frequency_cm-1": 25, "symmetry": "Au (∥ b)", "relative_intensity": 0, "raman_active": false, "kinetic_energy": "Br 68%, Cs 23%"}, {"frequency_cm-1": 28, "symmetry": "Ag", "relative_intensity": null, "raman_active": true, "kinetic_energy": "Cs 51%, Br 41%"}, {"frequency_cm-1": 28, "symmetry": "Au (∥ b)", "relative_intensity": 0, "raman_active": false, "kinetic_energy": "Br 58%, Cs 41%"}, {"frequency_cm-1": 29, "symmetry": "Ag", "relative_intensity": null, "raman_active": true, "kinetic_energy": "Br 53%, Cs 27%, Cd 20%"}, {"frequency_cm-1": 31, "symmetry": "Bu (⊥ b)", "relative_intensity": 10, "raman_active": false, "kinetic_energy": "Br 67%, Cs 32%"}, {"frequency_cm-1": 32, "symmetry": "Bg", "relative_intensity": null, "raman_active": true, "kinetic_energy": "Br 47%, Cs 37%, Cd 16%"}, {"frequency_cm-1": 34, "symmetry": "Ag", "relative_intensity": null, "raman_active": true, "kinetic_energy": "Cs 51%, Br 39%"}, {"frequency_cm-1": 36, "symmetry": "Bg", "relative_intensity": null, "raman_active": true, "kinetic_energy": "Br 42%, Cd 31%, Cs 27%", "motion": "shifts CdBr₄ groups"}, {"frequency_cm-1": 36, "symmetry": "Au (∥ b)", "relative_intensity": 0, "raman_active": false, "kinetic_energy": "Cs 71%, Br 27%"}, {"frequency_cm-1": 37, "symmetry": "Bg", "relative_intensity": null, "raman_active": true, "kinetic_energy": "Cs 60%, Br 25%"}, {"frequency_cm-1": 37, "symmetry": "Bu (⊥ b)", "relative_intensity": 9, "raman_active": false, "kinetic_energy": "Cs 50%, Br 42%"}, {"frequency_cm-1": 37, "symmetry": "Au (∥ b)", "relative_intensity": 0, "raman_active": false, "kinetic_energy": "Br 49%, Cs 35%, Cd 15%"}, {"frequency_cm-1": 37, "symmetry": "Ag", "relative_intensity": null, "raman_active": true, "kinetic_energy": "Br 63%, Cs 18%, Cd 18%"}, {"frequency_cm-1": 39, "symmetry": "Ag", "relative_intensity": null, "raman_active": true, "kinetic_energy": "Br 68%, Cs 31%"}, {"frequency_cm-1": 42, "symmetry": "Ag", "relative_intensity": null, "raman_active": true, "kinetic_energy": "Br 49%, Cs 48%"}, {"frequency_cm-1": 42, "symmetry": "Bu (⊥ b)", "relative_intensity": 2, "raman_active": false, "kinetic_energy": "Br 86%", "motion": "turns CdBr₄ groups"}, {"frequency_cm-1": 43, "symmetry": "Bu (⊥ b)", "relative_intensity": 3, "raman_active": false, "kinetic_energy": "Cs 76%, Br 17%"}, {"frequency_cm-1": 44, "symmetry": "Au (∥ b)", "relative_intensity": 1, "raman_active": false, "kinetic_energy": "Br 46%, Cs 42%"}, {"frequency_cm-1": 45, "symmetry": "Bg", "relative_intensity": null, "raman_active": true, "kinetic_energy": "Br 82%, Cs 16%", "motion": "turns CdBr₄ groups"}, {"frequency_cm-1": 46, "symmetry": "Ag", "relative_intensity": null, "raman_active": true, "kinetic_energy": "Cs 44%, Br 40%, Cd 16%"}, {"frequency_cm-1": 47, "symmetry": "Bg", "relative_intensity": null, "raman_active": true, "kinetic_energy": "Br 64%, Cs 31%"}, {"frequency_cm-1": 47, "symmetry": "Ag", "relative_intensity": null, "raman_active": true, "kinetic_energy": "Cs 51%, Br 39%"}, {"frequency_cm-1": 49, "symmetry": "Au (∥ b)", "relative_intensity": 0, "raman_active": false, "kinetic_energy": "Br 40%, Cs 33%, Cd 27%"}, {"frequency_cm-1": 50, "symmetry": "Bu (⊥ b)", "relative_intensity": 9, "raman_active": false, "kinetic_energy": "Br 70%, Cs 23%"}, {"frequency_cm-1": 51, "symmetry": "Bg", "relative_intensity": null, "raman_active": true, "kinetic_energy": "Br 63%, Cs 25%"}, {"frequency_cm-1": 54, "symmetry": "Au (∥ b)", "relative_intensity": 10, "raman_active": false, "kinetic_energy": "Br 54%, Cs 31%"}, {"frequency_cm-1": 54, "symmetry": "Ag", "relative_intensity": null, "raman_active": true, "kinetic_energy": "Br 47%, Cs 44%"}, {"frequency_cm-1": 54, "symmetry": "Bu (⊥ b)", "relative_intensity": 25, "raman_active": false, "kinetic_energy": "Br 50%, Cs 39%"}, {"frequency_cm-1": 56, "symmetry": "Au (∥ b)", "relative_intensity": 1, "raman_active": false, "kinetic_energy": "Br 56%, Cs 34%"}, {"frequency_cm-1": 57, "symmetry": "Bu (⊥ b)", "relative_intensity": 4, "raman_active": false, "kinetic_energy": "Cs 45%, Br 42%"}, {"frequency_cm-1": 57, "symmetry": "Bg", "relative_intensity": null, "raman_active": true, "kinetic_energy": "Br 49%, Cs 44%"}, {"frequency_cm-1": 58, "symmetry": "Bg", "relative_intensity": null, "raman_active": true, "kinetic_energy": "Br 59%, Cs 40%"}, {"frequency_cm-1": 59, "symmetry": "Au (∥ b)", "relative_intensity": 0, "raman_active": false, "kinetic_energy": "Br 75%"}, {"frequency_cm-1": 61, "symmetry": "Ag", "relative_intensity": null, "raman_active": true, "kinetic_energy": "Cs 49%, Br 38%"}, {"frequency_cm-1": 63, "symmetry": "Bg", "relative_intensity": null, "raman_active": true, "kinetic_energy": "Cs 62%, Br 31%"}, {"frequency_cm-1": 64, "symmetry": "Au (∥ b)", "relative_intensity": 0, "raman_active": false, "kinetic_energy": "Br 63%, Cs 31%"}, {"frequency_cm-1": 64, "symmetry": "Bu (⊥ b)", "relative_intensity": 6, "raman_active": false, "kinetic_energy": "Br 47%, Cs 43%"}, {"frequency_cm-1": 66, "symmetry": "Bg", "relative_intensity": null, "raman_active": true, "kinetic_energy": "Br 53%, Cs 32%", "motion": "bends CdBr₄ groups"}, {"frequency_cm-1": 66, "symmetry": "Bu (⊥ b)", "relative_intensity": 53, "raman_active": false, "kinetic_energy": "Br 70%, Cs 16%", "motion": "bends CdBr₄ groups"}, {"frequency_cm-1": 67, "symmetry": "Au (∥ b)", "relative_intensity": 21, "raman_active": false, "kinetic_energy": "Cs 51%, Br 36%"}, {"frequency_cm-1": 68, "symmetry": "Ag", "relative_intensity": null, "raman_active": true, "kinetic_energy": "Br 73%, Cs 24%", "motion": "bends CdBr₄ groups"}, {"frequency_cm-1": 68, "symmetry": "Bu (⊥ b)", "relative_intensity": 4, "raman_active": false, "kinetic_energy": "Br 74%, Cs 20%", "motion": "bends CdBr₄ groups"}, {"frequency_cm-1": 69, "symmetry": "Au (∥ b)", "relative_intensity": 1, "raman_active": false, "kinetic_energy": "Br 64%, Cs 25%", "motion": "bends CdBr₄ groups"}, {"frequency_cm-1": 70, "symmetry": "Bg", "relative_intensity": null, "raman_active": true, "kinetic_energy": "Br 71%, Cs 21%"}, {"frequency_cm-1": 71, "symmetry": "Ag", "relative_intensity": null, "raman_active": true, "kinetic_energy": "Br 66%, Cd 17%, Cs 16%", "motion": "bends CdBr₄ groups"}, {"frequency_cm-1": 72, "symmetry": "Bg", "relative_intensity": null, "raman_active": true, "kinetic_energy": "Br 66%, Cs 30%", "motion": "bends CdBr₄ groups"}, {"frequency_cm-1": 72, "symmetry": "Bu (⊥ b)", "relative_intensity": 13, "raman_active": false, "kinetic_energy": "Br 58%, Cd 26%, Cs 16%", "motion": "bends CdBr₄ groups"}, {"frequency_cm-1": 73, "symmetry": "Ag", "relative_intensity": null, "raman_active": true, "kinetic_energy": "Br 76%, Cs 17%", "motion": "bends CdBr₄ groups"}, {"frequency_cm-1": 73, "symmetry": "Bu (⊥ b)", "relative_intensity": 9, "raman_active": false, "kinetic_energy": "Cs 47%, Br 44%"}, {"frequency_cm-1": 74, "symmetry": "Ag", "relative_intensity": null, "raman_active": true, "kinetic_energy": "Br 65%, Cs 28%", "motion": "bends CdBr₄ groups"}, {"frequency_cm-1": 75, "symmetry": "Au (∥ b)", "relative_intensity": 0, "raman_active": false, "kinetic_energy": "Br 67%, Cs 22%"}, {"frequency_cm-1": 76, "symmetry": "Bu (⊥ b)", "relative_intensity": 25, "raman_active": false, "kinetic_energy": "Br 51%, Cs 43%"}, {"frequency_cm-1": 76, "symmetry": "Bg", "relative_intensity": null, "raman_active": true, "kinetic_energy": "Br 63%, Cs 21%, Cd 16%", "motion": "bends CdBr₄ groups"}, {"frequency_cm-1": 76, "symmetry": "Ag", "relative_intensity": null, "raman_active": true, "kinetic_energy": "Cs 43%, Br 43%"}, {"frequency_cm-1": 81, "symmetry": "Bg", "relative_intensity": null, "raman_active": true, "kinetic_energy": "Br 54%, Cs 38%", "motion": "bends CdBr₄ groups"}, {"frequency_cm-1": 84, "symmetry": "Au (∥ b)", "relative_intensity": 64, "raman_active": false, "kinetic_energy": "Br 66%, Cs 32%"}, {"frequency_cm-1": 85, "symmetry": "Ag", "relative_intensity": null, "raman_active": true, "kinetic_energy": "Br 74%, Cs 19%", "motion": "bends CdBr₄ groups"}, {"frequency_cm-1": 86, "symmetry": "Au (∥ b)", "relative_intensity": 2, "raman_active": false, "kinetic_energy": "Br 64%, Cs 28%", "motion": "bends CdBr₄ groups"}, {"frequency_cm-1": 86, "symmetry": "Bu (⊥ b)", "relative_intensity": 1, "raman_active": false, "kinetic_energy": "Br 65%, Cs 29%", "motion": "bends CdBr₄ groups"}, {"frequency_cm-1": 87, "symmetry": "Bg", "relative_intensity": null, "raman_active": true, "kinetic_energy": "Br 70%, Cs 22%", "motion": "bends CdBr₄ groups"}, {"frequency_cm-1": 168, "symmetry": "Ag", "relative_intensity": null, "raman_active": true, "kinetic_energy": "Br 93%", "motion": "stretches Cd–Br"}, {"frequency_cm-1": 169, "symmetry": "Bg", "relative_intensity": null, "raman_active": true, "kinetic_energy": "Br 96%", "motion": "stretches Cd–Br"}, {"frequency_cm-1": 169, "symmetry": "Au (∥ b)", "relative_intensity": 0, "raman_active": false, "kinetic_energy": "Br 98%", "motion": "stretches Cd–Br symmetrically"}, {"frequency_cm-1": 169, "symmetry": "Bu (⊥ b)", "relative_intensity": 10, "raman_active": false, "kinetic_energy": "Br 96%", "motion": "stretches Cd–Br"}, {"frequency_cm-1": 179, "symmetry": "Ag", "relative_intensity": null, "raman_active": true, "kinetic_energy": "Br 61%, Cd 39%", "motion": "stretches Cd–Br antisymmetrically"}, {"frequency_cm-1": 180, "symmetry": "Bg", "relative_intensity": null, "raman_active": true, "kinetic_energy": "Br 61%, Cd 39%", "motion": "stretches Cd–Br antisymmetrically"}, {"frequency_cm-1": 180, "symmetry": "Au (∥ b)", "relative_intensity": 12, "raman_active": false, "kinetic_energy": "Br 61%, Cd 39%", "motion": "stretches Cd–Br antisymmetrically"}, {"frequency_cm-1": 181, "symmetry": "Bu (⊥ b)", "relative_intensity": 100, "raman_active": false, "kinetic_energy": "Br 61%, Cd 39%", "motion": "stretches Cd–Br antisymmetrically"}, {"frequency_cm-1": 184, "symmetry": "Ag", "relative_intensity": null, "raman_active": true, "kinetic_energy": "Br 66%, Cd 34%", "motion": "stretches Cd–Br antisymmetrically"}, {"frequency_cm-1": 186, "symmetry": "Bu (⊥ b)", "relative_intensity": 95, "raman_active": false, "kinetic_energy": "Br 64%, Cd 36%", "motion": "stretches Cd–Br antisymmetrically"}, {"frequency_cm-1": 188, "symmetry": "Bg", "relative_intensity": null, "raman_active": true, "kinetic_energy": "Br 62%, Cd 38%", "motion": "stretches Cd–Br antisymmetrically"}, {"frequency_cm-1": 193, "symmetry": "Au (∥ b)", "relative_intensity": 60, "raman_active": false, "kinetic_energy": "Br 60%, Cd 39%", "motion": "stretches Cd–Br antisymmetrically"}, {"frequency_cm-1": 197, "symmetry": "Ag", "relative_intensity": null, "raman_active": true, "kinetic_energy": "Br 54%, Cd 45%", "motion": "stretches Cd–Br antisymmetrically"}, {"frequency_cm-1": 197, "symmetry": "Bu (⊥ b)", "relative_intensity": 4, "raman_active": false, "kinetic_energy": "Br 55%, Cd 45%", "motion": "stretches Cd–Br antisymmetrically"}, {"frequency_cm-1": 198, "symmetry": "Au (∥ b)", "relative_intensity": 46, "raman_active": false, "kinetic_energy": "Br 56%, Cd 44%", "motion": "stretches Cd–Br antisymmetrically"}, {"frequency_cm-1": 199, "symmetry": "Bg", "relative_intensity": null, "raman_active": true, "kinetic_energy": "Br 55%, Cd 44%", "motion": "stretches Cd–Br antisymmetrically"}]}, "structure": {"cell": {"a": 7.709, "b": 10.191, "c": 15.811, "beta": 117.85}, "sites": [["Cs", "4e", 0.0537, 0.0114, 0.3263], ["Cs", "4e", 0.3762, 0.1152, 0.1088], ["Cd", "4e", 0.3315, 0.7202, 0.0741], ["Br", "4e", 0.1167, 0.6683, 0.4097], ["Br", "4e", 0.2219, 0.6896, 0.6952], ["Br", "4e", 0.3278, 0.0324, 0.5842], ["Br", "4e", 0.3201, 0.1817, 0.8682]], "relaxed_in": "r²SCAN+rVV10", "starting_structure": "a calculated one from the Materials Project"}, "ground_state": {"method": "r²SCAN+rVV10", "program": "dft", "energy_above_hull_meV_per_atom": 21, "magnetic_order": "none"}, "notes_on_the_results": {"notes": ["The second strongest line, at 186 cm⁻¹, is 95% as strong as the strongest, so a small error could make them change places.", "The Born charges, as means over directions and each element's atoms, are 1.30 for Cs, 1.93 for Cd and −1.13 for Br. A line's dipole needn't follow from the mean Born charges, since their principal values run from −1.64 to −0.81 for Br.", "The lowest vibration at Γ, at 5i cm⁻¹, is too near zero to tell whether the crystal would distort.", "The remaining notes are on the crystal's structure and ground state.", "Another structure of this formula, one built by analogy with a form of Cs₂CdCl₄, in space group I4/mmm, lies 15 meV per atom below the crystal."]}, "run_times": {"this_property": ["r²SCAN+rVV10 finite-difference Γ-point phonons with their ground state (28 atoms, 12 k-points): 2.7 min on 16 vCPUs (AMD EPYC).", "r²SCAN DFPT permittivity and Born charges with their ground state (28 atoms, 12 k-points, further k-points of its own for the field's response): 57 s on 16 vCPUs (Intel Xeon).", "Together these used 59 vCPU-minutes."]}}